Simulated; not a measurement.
{"formula": "Li2Au2GaGe", "space_group": "P-6m2", "property": "optical response and colour of a metal", "method": {"name": "r²SCAN", "program": "dft", "known_error": "In our tests on 21 metals, its reflectance near 633 nm missed the measured one by 4 percentage points in the median, but by 19 to 28 in copper, TiN and AuAl₂, and in an earlier test by 38 in VN."}, "notes": ["The spectrum is that of independent particles, without local fields or spin–orbit coupling. The free electrons' damping isn't calculated, but taken as 0.1 eV. The transitions between bands are smeared by 0.1 eV, and their lifetimes, which would smooth peaks and dips, are left out.", "A reflectance is a flat surface's at normal incidence, and the colour is that of its mirror reflection in daylight. They and ε are means over polarisations. The film is free-standing and has that mean ε, and the sunlight is AM1.5G. The sphere is far smaller than the wavelength, and a value for a range is a mean over photon energy.", "r²SCAN puts the filled d bands of Au too high, so any transitions from them begin too low, in a true metal by some tenths of an eV.", "The lowest plasmon is taken as the first energy at which ε₁ rises through zero with an ε₂ under 2, or under 5 if that zero is sharp. The strongest peak of energy loss can lie far higher. Over 8 eV ε₁ often grazes zero, so the plasmon can be many eV wide, and another zero could have counted. Its energy hasn't been tested against measurement."], "structure": {"cell": {"a": 4.446, "c": 5.72}, "sites": [["Li", "2g", 0, 0, 0.246], ["Au", "1c", "1/3", "2/3", 0], ["Au", "1f", "2/3", "1/3", 0.5], ["Ga", "1d", "1/3", "2/3", 0.5], ["Ge", "1e", "2/3", "1/3", 0]], "relaxed_in": "r²SCAN", "starting_structure": "a calculated one from the Open Quantum Materials Database"}, "values": {"unscreened_plasma_energy_of_free_electrons_eV": 7.0, "least_unscreened_plasma_energy_over_polarisations_eV": 6.75, "polarisation_of_plasmon_and_onset": "none, as they are those of the mean ε", "lowest_plasmon_eV": 11.13, "interband_onset_eV": null, "reflectance_percent": {"450 nm": 63, "550 nm": 64, "633 nm": 64, "650 nm": 66}, "permittivity_at_633_nm": {"ε1": -9.6, "ε2": 18}, "interband_ε2": {"0.5 eV": 31, "0.75 eV": 26, "1 eV": 42, "1.25 eV": 27, "1.5 eV": 19, "2 eV": 18, "3 eV": 10, "5 eV": 4.0}, "plasmonic_quality_−ε1/ε2_at_633_nm": 0.52, "colour_CIELAB": {"L*": 84, "a*": 0, "b*": 1, "C*": 1}, "sunlight_absorbed_by_an_opaque_piece_percent": 29, "daylight_through_a_10_nm_film_percent": 23, "width_of_hyperbolic_range_eV": 0.0, "absorption_of_a_small_sphere_in_water_um2_per_um3": {"400 to 700 nm": 16, "700 to 1350 nm": 3.9}, "mean_interband_ε2_from_800_to_2500_nm": 29}, "ground_state": {"method": "r²SCAN", "program": "dft", "energy_above_hull_meV_per_atom": 6, "magnetic_order": "none"}, "notes_on_the_results": {"notes": ["The free electrons' plasma energy is 7.00 eV (6.8 across c and 7.5 along c). With the transitions between bands, the lowest plasmon lies at 11.13 eV, where the mean ε₁ rises through zero and ε₂, with the free electrons' part, is 1.5.", "Up to 8 eV, the mean ε₂ of the transitions between bands has a local peak of 42 at 1.0 eV. It is already over 1 at 0.3 eV, the lowest energy that is looked at, so no onset is given. A clear window, in which it stays under 1 just above the plasmon, is looked for only where the plasmon lies under 5 eV.", "The absorption of a small sphere of it in water has no strong, clear peak between 0.5 and 5 eV, but rises to 138 μm² per μm³ by 5 eV. The sphere's plasmon needs ε₁ near −3.5 and a small ε₂.", "From 6.45 eV to 6.69 eV, ε₁ is negative for one polarisation and positive for another, and that is the widest of several such stretches. But to count as hyperbolic it has to be larger in size than ε₂ in both, and no such range is 0.05 eV wide. Within that stretch it comes nearest at 6.56 eV, where ε is −1.6 + 3.7i across c and 0.13 + 2.7i along c."]}, "run_times": {"this_property": ["r²SCAN single point with independent-particle optics (6 atoms, 800 k-points, 67 bands, k·p interpolation between the k-points): 48 s on 4 vCPUs (Intel Xeon)."]}}